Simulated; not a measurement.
{"material": "WSi₂N₄ on GeSe", "family": "stacked monolayers of unlike semiconductors", "design": {"first": "GeSe", "second": "WSi2N4"}, "what": "The band offsets of one monolayer on another. The barrier for an electron is the second sheet's conduction edge less the first's, and for a hole the first's valence edge less the second's. Where a sheet's two faces are of different elements, the one named last faces the other sheet. A polar sheet's free structure may be given either way up. No sheet's stability was tested. Structures are Cartesian, in Å.", "method": "Each free sheet is relaxed in r²SCAN+rVV10 within its structure type, after a rough relaxation in PBEsol. Its band edges against the vacuum are HSE06's, with r²SCAN's shift by spin–orbit coupling. A slightly strained common cell, relaxed in r²SCAN+rVV10, adds the dipole that joining makes. It stands for a twisted or incommensurate stack, on which the spacing and binding depend. The sheets' mixing of states and screening of each other are left out, as are excitons, and an alloy is one ordered cell. All is in VASP, without spin polarisation.", "check_against_measurements": {"summary": "No barrier for electrons was scored against a measurement in this family. Five between dichalcogenides of Mo, W or Pt were missed by 0.07 eV on average (Baranowski 2017, Li 2021, Catanzaro 2023, Zhao 2024, Zhang 2025). The one that was found for another sheet, from MoS₂ into BN, is converted from two measurements for holes that disagree (Xing 2020, Huberich 2026), and the calculation is 1.3 eV under their mean. The barrier for holes failed its check, mostly through doubtful measurements that it missed by up to 2.8 eV, as from WSe₂ into SnS₂ (Zribi 2019). It was 0.4 to 0.5 eV too small into BN from three dichalcogenides (Ulstrup 2019, Sushko 2020, Magorrian 2022), and 0.4 too large from MoSe₂ into PbI₂ (Xiao 2020). From WS₂ into GaS it is 0.97 eV, against 0.58 for stoichiometric GaS and 0.92 for a sulphur-poor film (Lu 2021). The least change below is a guess from those misses. No binding energy was checked.", "properties": {"barrier for electrons": {"bar": "unchecked", "least_change_taken_as_resolved": "0.6 eV"}}, "failed": {"barrier for holes": "an error in a change of 1.12 eV, against a bar of 0.35 and 1.07 for predicting no change, mostly through three doubtful measurements among nine"}}, "caution": "Some of these results are doubtful; see the notes after them.", "first": {"name": "GeSe", "formula": "GeSe", "structure_type": "puckered, like black phosphorus", "edges_against_the_facing_vacuum_eV": {"r2SCAN": {"valence": -4.908, "conduction": -3.314}, "HSE06": {"valence": -5.065, "conduction": -3.193}, "HSE06_with_spin_orbit_shift": {"valence": -5.048, "conduction": -3.229}}, "edges_in_this_cell's_zone": ["0.55 Å⁻¹ from Γ", "0.65 Å⁻¹ from Γ"], "gap_eV": 1.819, "least_direct_gap_eV": 2.076, "vacuum_rise_from_far_to_facing_side_eV": -0.0, "before_relaxing": {"symbols": ["Ge", "Se", "Ge", "Se"], "cell": [[3.96, 0.0, 0.0], [0.0, 4.368, 0.0], [0.0, 0.0, 16.544]], "positions": [[0.0, 0.17472, 9.544], [1.98, 2.00928, 9.544], [1.98, 2.35872, 7.0], [0.0, -0.17472, 7.0]]}, "relaxed": {"symbols": ["Ge", "Se", "Ge", "Se"], "cell": [[3.786147, 0.0, 0.0], [0.0, 4.580577, 0.0], [0.0, 0.0, 16.58345]], "positions": [[0.0, 0.279277, 9.58345], [1.893074, 2.011011, 9.462981], [1.893074, 2.569566, 7.0], [0.0, 4.3013, 7.120468]]}}, "second": {"name": "WSi2N4", "formula": "WSi2N4", "structure_type": "seven planes, like MoSi₂N₄", "edges_against_the_facing_vacuum_eV": {"r2SCAN": {"valence": -5.199, "conduction": -2.913}, "HSE06": {"valence": -5.583, "conduction": -2.824}, "HSE06_with_spin_orbit_shift": {"valence": -5.598, "conduction": -2.868}}, "edges_in_this_cell's_zone": ["Γ", "K"], "gap_eV": 2.73, "least_direct_gap_eV": 2.76, "vacuum_rise_from_far_to_facing_side_eV": 0.0, "before_relaxing": {"symbols": ["N", "Si", "N", "W", "N", "Si", "N"], "cell": [[2.9484, 0.0, 0.0], [-1.4742, 2.553389, 0.0], [0.0, 0.0, 21.318539]], "positions": [[1.4742, 0.85113, 7.0], [0.0, 1.70226, 7.643982], [0.0, 1.70226, 9.463982], [0.0, 0.0, 10.659269], [0.0, 1.70226, 11.854557], [0.0, 1.70226, 13.674557], [1.4742, 0.85113, 14.318539]]}, "relaxed": {"symbols": ["N", "Si", "N", "W", "N", "Si", "N"], "cell": [[2.895136, 0.0, 0.0], [-1.447568, 2.507261, 0.0], [0.0, 0.0, 20.969224]], "positions": [[1.447568, 0.835754, 7.0], [0.0, 1.671507, 7.492922], [0.0, 1.671507, 9.227917], [0.0, -0.0, 10.484612], [0.0, 1.671507, 11.741307], [0.0, 1.671507, 13.476302], [1.447568, 0.835754, 13.969224]]}}, "alignment": "type I, with both carriers lowest in GeSe", "barriers_from_first_into_second_eV": {"electron": 0.156, "hole": 0.756}, "stack": {"principal_strains": [[0.0159, -0.013], [0.0136, -0.0152]], "spacing_A": 3.321, "rigid_binding_meV_per_A2": 19.06, "rise_of_second_sheet_by_the_dipole_eV": -0.205, "before_relaxing": {"symbols": ["Ge", "Se", "Ge", "Se", "Ge", "Se", "Ge", "Se", "Ge", "Se", "Ge", "Se", "Ge", "Se", "Ge", "Se", "Ge", "Se", "Ge", "Se", "N", "Si", "N", "W", "N", "Si", "N", "N", "Si", "N", "W", "N", "Si", "N", "N", "Si", "N", "W", "N", "Si", "N", "N", "Si", "N", "W", "N", "Si", "N", "N", "Si", "N", "W", "N", "Si", "N", "N", "Si", "N", "W", "N", "Si", "N", "N", "Si", "N", "W", "N", "Si", "N", "N", "Si", "N", "W", "N", "Si", "N", "N", "Si", "N", "W", "N", "Si", "N", "N", "Si", "N", "W", "N", "Si", "N", "N", "Si", "N", "W", "N", "Si", "N", "N", "Si", "N", "W", "N", "Si", "N"], "cell": [[5.86702, 0.0, 0.0], [0.088746, 14.819482, 0.0], [0.0, 0.0, 27.107674]], "positions": [[3.804753, 11.674877, 9.58345], [3.946616, 9.072397, 9.462981], [4.373706, 8.71098, 7.0], [1.013107, 9.072397, 7.120468], [1.440196, 8.710981, 9.58345], [1.582059, 6.108501, 9.462981], [2.009149, 5.747084, 7.0], [4.515569, 6.108501, 7.120468], [4.942659, 5.747085, 9.58345], [5.084522, 3.144605, 9.462981], [5.511611, 2.783187, 7.0], [2.151012, 3.144605, 7.120468], [2.578102, 2.783188, 9.58345], [2.719965, 0.180708, 9.462981], [3.2358, 14.638773, 7.0], [5.653475, 0.180708, 7.120468], [0.30229, 14.638774, 9.58345], [0.444153, 12.036294, 9.462981], [0.871243, 11.674877, 7.0], [3.377664, 12.036294, 7.120468], [3.263231, 3.463218, 20.107674], [3.253371, 1.816609, 19.614752], [3.253371, 1.816609, 17.879757], [4.725056, 2.639914, 16.623062], [3.253371, 1.816609, 15.366367], [3.253371, 1.816609, 13.631372], [3.263231, 3.463218, 13.13845], [1.781685, 0.993304, 20.107674], [1.860571, 14.166178, 19.614752], [1.860571, 14.166178, 17.879757], [3.24351, 0.17, 16.623062], [1.860571, 14.166178, 15.366367], [1.860571, 14.166178, 13.631372], [1.781685, 0.993304, 13.13845], [3.292813, 8.403045, 20.107674], [3.282953, 6.756437, 19.614752], [3.282953, 6.756437, 17.879757], [4.754638, 7.579741, 16.623062], [3.282953, 6.756437, 15.366367], [3.282953, 6.756437, 13.631372], [3.292813, 8.403045, 13.13845], [1.811267, 5.933132, 20.107674], [1.801407, 4.286523, 19.614752], [1.801407, 4.286523, 17.879757], [3.273092, 5.109827, 16.623062], [1.801407, 4.286523, 15.366367], [1.801407, 4.286523, 13.631372], [1.811267, 5.933132, 13.13845], [0.329721, 3.463218, 20.107674], [0.319861, 1.816609, 19.614752], [0.319861, 1.816609, 17.879757], [1.791546, 2.639914, 16.623062], [0.319861, 1.816609, 15.366367], [0.319861, 1.816609, 13.631372], [0.329721, 3.463218, 13.13845], [4.715195, 0.993304, 20.107674], [4.79408, 14.166178, 19.614752], [4.79408, 14.166178, 17.879757], [0.31, 0.17, 16.623062], [4.79408, 14.166178, 15.366367], [4.79408, 14.166178, 13.631372], [4.715195, 0.993304, 13.13845], [3.322395, 13.342873, 20.107674], [3.312535, 11.696264, 19.614752], [3.312535, 11.696264, 17.879757], [4.78422, 12.519568, 16.623062], [3.312535, 11.696264, 15.366367], [3.312535, 11.696264, 13.631372], [3.322395, 13.342873, 13.13845], [1.840849, 10.872959, 20.107674], [1.830989, 9.22635, 19.614752], [1.830989, 9.22635, 17.879757], [3.302674, 10.049655, 16.623062], [1.830989, 9.22635, 15.366367], [1.830989, 9.22635, 13.631372], [1.840849, 10.872959, 13.13845], [0.359303, 8.403045, 20.107674], [0.349443, 6.756437, 19.614752], [0.349443, 6.756437, 17.879757], [1.821128, 7.579741, 16.623062], [0.349443, 6.756437, 15.366367], [0.349443, 6.756437, 13.631372], [0.359303, 8.403045, 13.13845], [4.744777, 5.933132, 20.107674], [4.734917, 4.286523, 19.614752], [4.734917, 4.286523, 17.879757], [0.339582, 5.109827, 16.623062], [4.734917, 4.286523, 15.366367], [4.734917, 4.286523, 13.631372], [4.744777, 5.933132, 13.13845], [0.388885, 13.342873, 20.107674], [0.379025, 11.696264, 19.614752], [0.379025, 11.696264, 17.879757], [1.85071, 12.519568, 16.623062], [0.379025, 11.696264, 15.366367], [0.379025, 11.696264, 13.631372], [0.388885, 13.342873, 13.13845], [4.774359, 10.872959, 20.107674], [4.764499, 9.22635, 19.614752], [4.764499, 9.22635, 17.879757], [0.369164, 10.049655, 16.623062], [4.764499, 9.22635, 15.366367], [4.764499, 9.22635, 13.631372], [4.774359, 10.872959, 13.13845]]}, "relaxed": {"symbols": ["Ge", "Se", "Ge", "Se", "Ge", "Se", "Ge", "Se", "Ge", "Se", "Ge", "Se", "Ge", "Se", "Ge", "Se", "Ge", "Se", "Ge", "Se", "N", "Si", "N", "W", "N", "Si", "N", "N", "Si", "N", "W", "N", "Si", "N", "N", "Si", "N", "W", "N", "Si", "N", "N", "Si", "N", "W", "N", "Si", "N", "N", "Si", "N", "W", "N", "Si", "N", "N", "Si", "N", "W", "N", "Si", "N", "N", "Si", "N", "W", "N", "Si", "N", "N", "Si", "N", "W", "N", "Si", "N", "N", "Si", "N", "W", "N", "Si", "N", "N", "Si", "N", "W", "N", "Si", "N", "N", "Si", "N", "W", "N", "Si", "N", "N", "Si", "N", "W", "N", "Si", "N"], "cell": [[5.86702, 0.0, 0.0], [0.088746, 14.819482, 0.0], [0.0, 0.0, 26.868059]], "positions": [[3.791342, 11.661583, 9.585317], [3.971445, 9.086439, 9.459941], [4.361267, 8.699644, 7.002154], [1.027856, 9.089325, 7.120117], [1.429194, 8.705467, 9.579622], [1.598434, 6.122579, 9.458776], [1.994426, 5.737422, 7.0], [4.527124, 6.125255, 7.110087], [4.921167, 5.741886, 9.571873], [5.093353, 3.155672, 9.467221], [5.497394, 2.772125, 7.003715], [2.160832, 3.160631, 7.11944], [2.559187, 2.773997, 9.580438], [2.737528, 0.192371, 9.464626], [3.222467, 14.627223, 7.004607], [5.66599, 0.196464, 7.122493], [0.287262, 14.628592, 9.583549], [0.458041, 12.049833, 9.465889], [0.857538, 11.662629, 7.004001], [3.388384, 12.053119, 7.123785], [3.265983, 3.478284, 19.867769], [3.254934, 1.816946, 19.374863], [3.251376, 1.806156, 17.639776], [4.721695, 2.622824, 16.383093], [3.25065, 1.806884, 15.125161], [3.253751, 1.817045, 13.391882], [3.268844, 3.479024, 12.901192], [1.786116, 1.007806, 19.867701], [1.860858, 14.166351, 19.373552], [1.858699, 14.156206, 17.638848], [3.24074, 0.153426, 16.382174], [1.859079, 14.157399, 15.124353], [1.862779, 14.168207, 13.390234], [1.784032, 1.010536, 12.897199], [3.295515, 8.418796, 19.867894], [3.283691, 6.757633, 19.374889], [3.280769, 6.746362, 17.639872], [4.751041, 7.563826, 16.383221], [3.28162, 6.746203, 15.126481], [3.282585, 6.756613, 13.393115], [3.291481, 8.416205, 12.901651], [1.814958, 5.94902, 19.867597], [1.801139, 4.287494, 19.374716], [1.798838, 4.27645, 17.639799], [3.269303, 5.093173, 16.383637], [1.800371, 4.275498, 15.126022], [1.802475, 4.287228, 13.392253], [1.81426, 5.948556, 12.910805], [0.332506, 3.478286, 19.867837], [0.321434, 1.816949, 19.374901], [0.317825, 1.806269, 17.639758], [1.788018, 2.623004, 16.38272], [0.317825, 1.806723, 15.123774], [0.318977, 1.818703, 13.388518], [0.334472, 3.480716, 12.903554], [4.719632, 1.007814, 19.867642], [4.794354, 14.166346, 19.373575], [4.792199, 14.156239, 17.638886], [0.307145, 0.153809, 16.381828], [4.793088, 14.157161, 15.12436], [4.794344, 14.169169, 13.389803], [4.717238, 1.010581, 12.89903], [3.325053, 13.35771, 19.867547], [3.313563, 11.697032, 19.373965], [3.311076, 11.687186, 17.638828], [4.781809, 12.503293, 16.380848], [3.311499, 11.686093, 15.123148], [3.312847, 11.697682, 13.388171], [3.32685, 13.35934, 12.901434], [1.844583, 10.888447, 19.867624], [1.830783, 9.227581, 19.374565], [1.828559, 9.216548, 17.639843], [3.299943, 10.033853, 16.382159], [1.828385, 9.216403, 15.126338], [1.829332, 9.226951, 13.393245], [1.846123, 10.88605, 12.89724], [0.361944, 8.418793, 19.868018], [0.35008, 6.757638, 19.374942], [0.347103, 6.746191, 17.640065], [1.817998, 7.563143, 16.383888], [0.346645, 6.746426, 15.12914], [0.350869, 6.756661, 13.398494], [0.360945, 8.414886, 12.90251], [4.748423, 5.949014, 19.868059], [4.734651, 4.28753, 19.374782], [4.732433, 4.276394, 17.639912], [0.336036, 5.092728, 16.384037], [4.732377, 4.275933, 15.127913], [4.73743, 4.285447, 13.396451], [4.750135, 5.94685, 12.908178], [0.391557, 13.357695, 19.867417], [0.380063, 11.697025, 19.373886], [0.377503, 11.687223, 17.638596], [1.84796, 12.50322, 16.380775], [0.377653, 11.686595, 15.120877], [0.381075, 11.696906, 13.38401], [0.393166, 13.360975, 12.898467], [4.778135, 10.888437, 19.867572], [4.76434, 9.227595, 19.37451], [4.762197, 9.216702, 17.639591], [0.365829, 10.034274, 16.381584], [4.762275, 9.216881, 15.122624], [4.762565, 9.225867, 13.386413], [4.777874, 10.887864, 12.893843]]}}, "notes_on_the_results": {"warnings": ["One barrier is too near zero for this method to settle the type of alignment."]}, "run_times": ["r²SCAN+rVV10 relaxation of a free sheet in VASP, on 8×8 k-points (4 atoms): 1,366 s on 16 vCPUs (AMD EPYC).", "r²SCAN and HSE06 bands of a free sheet in VASP, on 12×10 k-points (4 atoms): 320 s on 16 vCPUs (AMD EPYC).", "r²SCAN bands of a free sheet with spin–orbit coupling in VASP, on 36×30 k-points (4 atoms): 1,749 s on 16 vCPUs (AMD EPYC).", "r²SCAN+rVV10 relaxation of a free sheet in VASP, on 11×11 k-points (7 atoms): 219 s on 16 vCPUs (AMD EPYC).", "r²SCAN and HSE06 bands of a free sheet in VASP, on 18×18 k-points (7 atoms): 476 s on 16 vCPUs (Intel Xeon).", "r²SCAN bands of a free sheet with spin–orbit coupling in VASP, on 36×36 k-points (7 atoms): 925 s on 16 vCPUs (AMD EPYC).", "r²SCAN+rVV10 search for the stack's spacing in VASP, on 4×2 k-points (104 atoms): 4,790 s on 16 vCPUs (AMD EPYC).", "r²SCAN+rVV10 relaxation of the stack in VASP, on 4×2 k-points (104 atoms): 4,106 s on 16 vCPUs (AMD EPYC).", "r²SCAN+rVV10 energy and dipole of the stack in VASP, on 4×2 k-points (104 atoms): 1,705 s on 16 vCPUs (AMD EPYC).", "r²SCAN+rVV10 energy and dipole of the stack's lower sheet in VASP, on 4×2 k-points (20 atoms): 345 s on 16 vCPUs (AMD EPYC).", "r²SCAN+rVV10 energy and dipole of the stack's upper sheet in VASP, on 4×2 k-points (84 atoms): 1,545 s on 16 vCPUs (Intel Xeon)."]}